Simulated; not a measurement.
{"formula": "RbLiThO3", "space_group": "Cmcm", "property": "refractive index and optical absorption", "method": {"name": "r²SCAN by independent particles, moved to HSE06's gap, without excitons, local fields, phonons or spin–orbit coupling", "program": "dft", "known_error": "In our tests on 54 crystals with direct gaps over 1.2 eV, it missed the refractive index measured below the gap by 3% on average, while Abbe numbers were about a quarter too high, and absorption near the edge was often only half the measured."}, "notes": ["The remaining notes are on the crystal's structure and ground state.", "The gap in r²SCAN is typically 20 to 30% too narrow, by our tests.", "With spin–orbit coupling a gap in r²SCAN is usually too narrow, so it needn't be nearer the real one than the gap without."], "caution": "Some of these results are doubtful; see the notes after them.", "values": {"refractive_index_at_long_wavelengths": 1.79, "electronic_permittivity": 3.19, "refractive_index_at_589_nm": 1.81, "refractive_index_at_589_nm_by_polarisation": {"along a": 1.87, "along b": 1.75, "along c": 1.81}, "birefringence_at_long_wavelengths": 0.114, "birefringence_at_589_nm": 0.122, "abbe_number": 43, "onset_of_direct_absorption_at_1_per_μm_eV": 5.72, "onset_above_band_gap_eV": 0.45, "onset_of_direct_absorption_at_10_per_μm_eV": 6.39, "direct_absorption_at_589_nm_per_μm": 0, "efficiency_of_an_ideal_solar_cell_0.5_μm_thick_by_direct_absorption_percent": 0.0}, "structure": {"cell": {"a": 3.674, "b": 12.305, "c": 9.233}, "sites": [["Rb", "4c", 0, 0.2645, 0.25], ["Li", "4c", 0, 0.5443, 0.25], ["Th", "4a", 0, 0, 0], ["O", "4c", 0, 0.9629, 0.25], ["O", "8f", 0, 0.3937, 0.5614]], "relaxed_in": "r²SCAN", "starting_structure": "a calculated one from the Alexandria database"}, "ground_state": {"method": "r²SCAN", "program": "dft", "energy_above_hull_meV_per_atom": 44, "magnetic_order": "none"}, "notes_on_the_results": {"notes": ["Every transition is moved up by 0.89 eV, which makes the least direct gap 5.47 eV, as in HSE06. The band gap in HSE06 is 5.27 eV, and without phonons nothing is absorbed between the two.", "The transition across r²SCAN's least direct gap, at Γ, is weak: its Kane energy 2|p|²/m is 0.24 eV, as a mean over polarisations (0.00 along a, 0.00 along b and 0.72 along c). The first transition at that point whose mean Kane energy is 1 eV or more lies 0.21 eV higher.", "Some polarisation reaches 1 per μm at 5.69 eV, and at 6.14 eV all of them do, a spread of 0.45 eV. By axis, it is first reached at 5.69 eV along a, 6.14 eV along b and 6.02 eV along c.", "Up to 12 eV, the mean ε₂, smoothed by 0.1 eV, has a peak of 5.6 at 8.2 eV.", "Spin–orbit coupling, which is left out, narrows the least direct gap by 0.30 eV, and may move the onsets by as much.", "The onsets share the error of HSE06's gap. In our tests on crystals other than halides to which it gave 4 to 6 eV, HSE06 missed 14 measured band gaps by 0.4 eV on average, nearly always too narrow, and 28 edges of absorption by as much, either way."]}, "run_times": {"this_property": ["HSE06 single point with band energies (12 atoms, 24 k-points, bands at 5 k-points): 15 s on 16 vCPUs (Intel Xeon).", "r²SCAN single point with independent-particle optics (12 atoms, 96 k-points, 109 bands, k·p interpolation between the k-points): 2.3 min on 4 vCPUs (Intel Xeon).", "r²SCAN single point with independent-particle optics (12 atoms, 96 k-points, 1 k-point for the optics, 50 empty bands): 28 s on 4 vCPUs (Intel Xeon).", "Together these used 15 vCPU-minutes."]}}